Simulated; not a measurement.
{"formula": "C4H10Cl2FeN2", "space_group": "C2/c", "property": "orbital make-up of the electronic states", "method": {"name": "r²SCAN+rVV10, with Löwdin's projections of the states", "program": "our DFT code", "known_error": "In our tests on 61 crystals, our DFT code and VASP agreed within 0.05 eV on a centre and 1 point on a share nine times in ten, but another choice of orbitals often changes a share by 10 to 60% of itself, and typically moves a centre by 0.1 eV, or by 0.3 for an early metal's d and 0.7 for a metal's p."}, "notes": ["Our DFT code projects the states on free atoms' orbitals, made orthogonal by Löwdin's method, and our own script averages over energy, so counts and shares are approximate.", "A shell's centre is the mean energy of the middle 80% of its filled states, over all its element's atoms, and its marks are the means around their 10% and 90% points. Its count includes its share of the bonds, so a formally empty shell has one too.", "What a shell has below the lowest energy that is counted, as in the 2s bands of N, O and F, is left out, so its count can be short.", "Energies are from the valence-band top, and states are counted down to −12 eV. A shell may have gaps between its marks, so its centre is a mean and needn't be a level. Weight in a distant band can pull a mark far out, and the centre too.", "The shares of the highest filled and the lowest empty state are means over any states that are degenerate with them. Those within 0.3 eV can differ, since a flatter band nearby can outweigh that state.", "The rest of the states lies in shells that aren't named, such as most elements' outer s, or in no orbital, as between the atoms. Most metals' empty p shells aren't projected on, so their neighbours' counts and shares take in part of that weight.", "The remaining notes are on the crystal's structure and ground state.", "Without a U, the gap in r²SCAN+rVV10 of a compound with moments on an open d shell can be several times too narrow.", "r²SCAN+rVV10 can choose the wrong magnetic order, or give one to a crystal that really has none."], "caution": "The crystal's structure or ground state is in some doubt; see the notes after the results.", "structure": {"cell": {"a": 9.336, "b": 12.829, "c": 6.363, "beta": 91.49}, "sites": [["N", "8f", 0.1484, 0.1703, 0.4277], ["H", "8f", -0.0072, 0.2768, 0.5236], ["H", "8f", 0.1078, 0.3226, 0.326], ["H", "8f", 0.145, 0.1307, 0.5675], ["H", "8f", 0.168, 0.41, 0.6646], ["H", "8f", 0.1969, 0.2874, 0.7862], ["Fe", "4e", 0, 0.072, 0.25], ["C", "8f", 0.1035, 0.2783, 0.4724], ["C", "8f", 0.2008, 0.3296, 0.6375], ["Cl", "8f", 0.1475, 0.0721, 0.9266]], "relaxed_in": "r²SCAN+rVV10", "starting_structure": "a measured one from the Crystallography Open Database"}, "values": {"filled_shells": {"N 2p": {"electrons_per_atom": 3.3, "centre_eV": -6.42, "lower_mark_eV": -9.4, "upper_mark_eV": -2.8}, "H 1s": {"electrons_per_atom": 0.5, "centre_eV": -6.64, "lower_mark_eV": -9.1, "upper_mark_eV": -4.8}, "Fe 3d": {"electrons_per_atom": 6.3, "centre_eV": -3.16, "lower_mark_eV": -5.4, "upper_mark_eV": -0.4}, "C 2p": {"electrons_per_atom": 2.7, "centre_eV": -7.03, "lower_mark_eV": -9.2, "upper_mark_eV": -4.6}, "Cl 3p": {"electrons_per_atom": 5.6, "centre_eV": -4.01, "lower_mark_eV": -5.5, "upper_mark_eV": -2.7}}, "shares_within_0.3_eV_of_the_valence_band_top_percent": {"Fe 3d": 94, "Cl 3p": 4, "the rest": 2}, "shares_within_0.3_eV_of_the_conduction_band_bottom_percent": {"Fe 3d": 92, "Cl 3p": 3, "C 2p": 1, "N 2p": 1, "the rest": 4}, "shares_of_the_highest_filled_state_percent": {"Fe 3d": 95, "Cl 3p": 4, "the rest": 1}, "shares_of_the_lowest_empty_state_percent": {"Fe 3d": 90, "Cl 3p": 1, "C 2p": 1, "N 2p": 1, "H 1s": 1, "the rest": 6}, "other_spins_edge_below_the_valence_band_top_eV": 1.23, "other_spins_edge_above_the_conduction_band_bottom_eV": 1.94, "top_and_bottom_have_opposite_spins": false}, "ground_state": {"method": "r²SCAN+rVV10", "program": "our DFT code", "energy_above_hull_meV_per_atom": 138, "magnetic_order": "ferromagnetic", "kind_of_order_is_decided_in_this_method": false}, "notes_on_the_results": {"notes": ["The remaining notes are on the crystal's structure and ground state.", "The magnetic order is undecided, since an order that lay near or below parallel spins in rougher runs has no final run on this structure."]}, "run_times": {"this_property": ["Our DFT code, r²SCAN+rVV10 single point with density of states (76 atoms, 36 k-points, 288-point k-mesh for the density of states, spin-polarised): 11 min on 16 vCPUs (AMD EPYC)."]}}